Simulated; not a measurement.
{"formula": "Hf4CoRu3", "space_group": "Pmmm", "property": "relaxed structure and formation energy", "method": {"name": "r²SCAN", "program": "dft", "known_error": "On magnetic metals in our tests, it missed measured formation enthalpies by 0.08 eV per atom and volumes by 2% on average. Its competing phases and elements may have used any of our builds. Put on one zero, their energies agreed within 0.13 meV per atom in nine of ten, but about one magnetic run in fifty ended in another state."}, "notes": ["A learned potential took the relaxation's first steps, and DFT finished it. No distortion of lower symmetry was looked for, except any that an order of spins or orbitals brings, so the crystal may be unstable against one.", "The values with spin–orbit coupling rest on a further run, with no atom moved and the spins started along c. All the others leave it out.", "The hull is built from a list of measured and predicted phases of these elements, in the same method. Most of those were relaxed by a learned potential and then loosely by DFT, which in a few left the potential's cell as it was.", "In our tests the cohesive energies of 22 transition metals missed by 0.4 eV per atom on average, and a compound carries its elements' errors in proportion.", "The states at the Fermi level are averaged over about 0.1 eV.", "A label such as Hf1 counts that element's sites, in the structure's order.", "The formation energy is relative to hcp Hf, ferromagnetic fcc Co (lower in r²SCAN than its usual form) and hcp Ru.", "Our list of phases has no other structure of this formula, so none was compared.", "r²SCAN puts the magnetic metals Cr, Fe and Co too low in energy beside many of their compounds, so one that has been made can seem unstable, most of all where that element is among its competing phases. In our tests, the formation energies of CoSb, Co₂P, Zr₂Co, HfCo₂, FeGe, FeSi and Cr₃Si lay about 0.1 to 0.2 eV per atom above measured ones, but those of Pt's alloys with Cr or Fe (CrPt₃, FePt, FePt₃ and Fe₃Pt) lay about as far below.", "r²SCAN can give a metal moments that are too large, or that the real one lacks, and can choose the wrong order."], "values": {"formation_energy_eV_per_atom": -0.729, "energy_above_hull_meV_per_atom": 22, "cohesive_energy_eV_per_atom": 6.86, "band_gap_eV": 0.0, "states_at_fermi_level_per_eV_per_atom": 0.36, "unenhanced_sommerfeld_coefficient_mJ_per_K2_per_mol_of_atoms": 0.85, "density_g_per_cm3": 13.41, "volume_Å3_per_atom": 16.65, "magnetic_order": "ferromagnetic", "kind_of_order_is_decided_in_this_method": true, "net_moment_μB_per_formula_unit": 1.23, "formation_energy_with_spin_orbit_eV_per_atom": -0.739, "band_gap_with_spin_orbit_eV": 0.0, "states_at_fermi_level_with_spin_orbit_per_eV_per_atom": 0.36, "dimensions_of_bonding": 3, "is_polar": false, "nearest_neighbours_Å": {"Hf–Co": 2.77, "Hf–Ru": 2.78}, "neighbours": {"Hf1": "4 Ru at 2.78 Å, 4 Co at 2.79 Å and 6 Hf (4 at 3.20 and 2 at 3.21 Å)", "Hf2": "8 Ru at 2.79 Å and 6 Hf (2 at 3.21 and 4 at 3.24 Å)", "Hf3": "2 Co at 2.77 Å, 6 Ru (4 at 2.79 and 2 at 2.81 Å) and 6 Hf (2 at 3.20, 2 at 3.21 and 2 at 3.24 Å)", "Co": "8 Hf (4 at 2.77 and 4 at 2.79 Å), 2 Co at 3.21 Å and 4 Ru at 3.22 Å", "Ru1": "8 Hf (4 at 2.79 and 4 at 2.81 Å) and 6 Ru (2 at 3.21 and 4 at 3.23 Å)", "Ru2": "8 Hf (2 at 2.78 and 6 at 2.79 Å), 4 Ru (2 at 3.21 and 2 at 3.23 Å) and 2 Co at 3.22 Å"}, "lowest_mixture_of_other_formulas": [{"formula": "HfRu", "space_group": "Pm-3m", "share_of_atoms": 0.75, "formation_energy_eV_per_atom": -0.864, "structure_is_from": "the Materials Project"}, {"formula": "HfCo", "space_group": "Pm-3m", "share_of_atoms": 0.25, "formation_energy_eV_per_atom": -0.412, "structure_is_from": "the Materials Project"}], "energy_above_that_mixture_meV_per_atom": 22}, "structure": {"cell": {"a": 3.208, "b": 4.553, "c": 9.118}, "sites": [["Hf", "1a", 0, 0, 0], ["Hf", "1c", 0, 0, 0.5], ["Hf", "2r", 0, 0.5, 0.247], ["Co", "1f", 0.5, 0.5, 0], ["Ru", "1h", 0.5, 0.5, 0.5], ["Ru", "2s", 0.5, 0, 0.2494]], "relaxed_in": "r²SCAN", "before_relaxation": {"source": "a calculated one from the Alexandria database", "space_group": "Pmmm", "cell": {"a": 3.214, "b": 4.571, "c": 9.137}, "sites": [["Hf", "1a", 0, 0, 0], ["Hf", "1c", 0, 0, 0.5], ["Hf", "2r", 0, 0.5, 0.2458], ["Co", "1f", 0.5, 0.5, 0], ["Ru", "1h", 0.5, 0.5, 0.5], ["Ru", "2s", 0.5, 0, 0.2485]]}}, "run_times": {"relaxation_and_ground_state": ["The learned potential PET-OMat, first guess at the structure, which DFT may not use (8 atoms): 7 s on 4 vCPUs (AMD EPYC).", "r²SCAN single point, 10 runs (8 atoms): from 14 s (64 k-points, spin-polarised) to 36 s (432 k-points, spin-polarised, light settings) on 4 vCPUs (AMD EPYC), summing to 4.7 min.", "r²SCAN single point, 14 runs (spin-polarised): from 13 s (8 atoms, 640 k-points) to 2.2 min (32 atoms, 200 k-points) on 16 vCPUs (AMD EPYC), summing to 9.3 min.", "r²SCAN relaxation, 3 runs (spin-polarised): from 21 s (8 atoms, 288 k-points, 6 steps) to 86 s (32 atoms, 72 k-points, 4 steps) on 16 vCPUs (AMD EPYC), summing to 2.3 min.", "r²SCAN single point with band energies (8 atoms, 800 k-points, bands at 294 k-points, spin-polarised): 35 s on 16 vCPUs (AMD EPYC).", "r²SCAN single point with density of states (8 atoms, 180 k-points, 1,440-point k-mesh for the density of states, spin-polarised): 18 s on 16 vCPUs (AMD EPYC).", "r²SCAN+SOC single point with density of states (8 atoms, 180 k-points, 1,440-point k-mesh for the density of states): 66 s on 16 vCPUs (AMD EPYC).", "Together these used 4.0 vCPU-hours."]}}